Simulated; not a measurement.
{"formula": "LiV2I6", "space_group": "C2", "property": "relaxed structure and formation energy", "method": {"name": "r²SCAN+U+rVV10 (U = 1 eV on V)", "program": "our DFT code", "known_error": "On oxides and halides with a U in our tests, it missed measured formation enthalpies by 0.03 eV per atom and volumes by 2% on average. Its competing phases and elements may have used any of our builds. Put on one zero, their energies agreed within 0.13 meV per atom in nine of ten, but about one magnetic run in fifty ended in another state."}, "notes": ["A learned potential took the relaxation's first steps, and DFT finished it. No distortion of lower symmetry was looked for, except any that an order of spins or orbitals brings, so the crystal may be unstable against one.", "The values with spin–orbit coupling rest on a further run, with no atom moved and the spins started along c. All the others leave it out. In our tests on six compounds, our DFT code and VASP differed by 0.01 eV per atom on average in the coupling's effect on the formation energy.", "The hull is built from a list of measured and predicted phases of these elements, in the same method. Most of those were relaxed by a learned potential and then loosely by DFT, which in a few left the potential's cell as it was.", "The energies of the metals with a U, and of O₂, F₂ and Cl₂, each have a shift that is fitted to measured formation enthalpies.", "A label such as V1 counts that element's sites, in the structure's order.", "The formation energy is relative to bcc Li, V's fitted energy and solid I₂.", "Our list of phases has no other structure of this formula, so none was compared.", "In our tests on five chlorides and bromides, the gap in r²SCAN with a U was up to 1.5 eV too narrow.", "r²SCAN+U+rVV10 can choose the wrong magnetic order, or give one to a crystal that really has none.", "With a U, an order of the d orbitals can distort a crystal far more than it really does."], "caution": "Some of these results are doubtful; see the notes after them.", "structure": {"cell": {"a": 7.019, "b": 12.265, "c": 6.794, "beta": 90.44}, "sites": [["Li", "2a", 0, 0, 0], ["V", "2a", 0, 0.3352, 0], ["V", "2a", 0, 0.6675, 0], ["I", "4c", 0.1545, 0.5045, 0.2394], ["I", "4c", 0.1681, 0.8266, 0.239], ["I", "4c", 0.1777, 0.1718, 0.2374]], "relaxed_in": "r²SCAN+U+rVV10 (U = 1 eV on V)", "before_relaxation": {"source": "a guess, made by putting other elements into another crystal's structure, and relaxing or resizing it with learned potentials", "space_group": "P-31m", "cell": {"a": 7.118, "c": 7.508}, "sites": [["Li", "1a", 0, 0, 0], ["V", "2c", "1/3", "2/3", 0], ["I", "6k", 0.3483, 0, 0.2157]]}}, "values": {"formation_energy_eV_per_atom": -0.822, "energy_above_hull_meV_per_atom": 0, "band_gap_eV": 0.31, "gap_is_direct": true, "least_direct_gap_eV": 0.31, "density_g_per_cm3": 4.94, "volume_Å3_per_atom": 32.49, "magnetic_order": "ferromagnetic", "kind_of_order_is_decided_in_this_method": false, "net_moment_μB_per_formula_unit": 5.0, "formation_energy_with_spin_orbit_eV_per_atom": -0.806, "band_gap_with_spin_orbit_eV": 0.29, "dimensions_of_bonding": 2, "is_polar": false, "nearest_neighbours_Å": {"V–I": 2.79, "Li–I": 2.92}, "neighbours": {"Li": "6 I (2 at 2.92 and 4 at 2.93 Å) [LiI₆ octahedron, angles 86 to 93°]", "V1": "6 I at 2.85 Å [VI₆ octahedron, angles 86 to 92°]", "V2": "6 I at 2.79 Å [VI₆ octahedron]", "I1": "2 V at 2.79 and 2.85 Å and 1 Li at 2.93 Å", "I2": "2 V at 2.79 and 2.85 Å and 1 Li at 2.92 Å", "I3": "2 V at 2.79 and 2.85 Å and 1 Li at 2.93 Å"}, "lowest_mixture_of_other_formulas": [{"formula": "VI3", "space_group": "P-1", "share_of_atoms": 0.444, "formation_energy_eV_per_atom": -0.585, "structure_is_by_analogy": true}, {"formula": "VI2", "space_group": "P-3m1", "share_of_atoms": 0.333, "formation_energy_eV_per_atom": -0.774, "structure_is_from": "the Materials Project"}, {"formula": "LiI", "space_group": "Fm-3m", "share_of_atoms": 0.222, "formation_energy_eV_per_atom": -1.365, "structure_is_from": "the Materials Project"}], "energy_above_that_mixture_meV_per_atom": -1}, "notes_on_the_results": {"notes": ["The crystal's structure is within 0.1 Å of space group P-31m.", "The crystal's relaxation began in space group P-31m with 9 atoms in the primitive cell, and didn't keep that symmetry.", "Through its 6 I, Li shares edges with 6 V. Through its 6 I, each V shares edges with 3 Li and 3 V.", "The strongest bonds, judged by their lengths, form layers, and the shortest contact between those is I–I at 4.17 Å.", "The magnetic order is undecided, since the lowest states are too close to rank with confidence.", "The gap depends on the order: in r²SCAN+U+rVV10 and on the same k-points, another state, with opposed spins and no net moment, has a gap that is 0.08 eV wider.", "Occupations of the d shells' natural orbitals, out of 1 for each spin, with U = 1 eV on V: V2, majority 0.99 × 2, 0.38, 0.37, 0.17 and minority 0.24 × 2, 0.07, 0.05 × 2; V1, majority 0.98 × 2, 0.97, 0.21 × 2 and minority 0.14 × 2, 0.03 × 3.", "The electrons with a U may settle in several states, and this is the lowest that a search found in this cell. The orbitals with a U have less symmetry than the starting structure, and the atoms were free to follow.", "The band gap is direct, at the zone-boundary point k = (0, 1, 0). Both edges of the gap belong to the majority spin. The conduction bands are as low at a point near k = (0.04, 0.96, −0.26), to within 0.01 eV. Here k is in the reciprocal axes of the conventional cell.", "Spin–orbit coupling changes the gap by at most a third, and on average narrows the direct gaps by under a third of the least one, so the bands are taken not to be inverted by it."]}, "run_times": {"relaxation_and_ground_state": ["The learned potential PET-OMat, first guess at the structure, which DFT may not use (9 atoms): 11 s on 4 vCPUs (AMD EPYC).", "Our DFT code, r²SCAN+U+rVV10 single point (9 atoms, 48 k-points, spin-polarised): 54 s on 4 vCPUs (Intel Xeon).", "Our DFT code, r²SCAN+U+rVV10 search for the lowest filling of the orbitals, 3 runs (9 atoms, spin-polarised, light settings): from 35 s (8 k-points) to 7.3 min (2×2×2 k-mesh) on 4 vCPUs (Intel Xeon), summing to 11 min.", "Our DFT code, r²SCAN+U+rVV10 single point, 21 runs (9 atoms): from 16 s (16 k-points, spin-polarised, light settings) to 87 s (32 k-points, spin-polarised) on 4 vCPUs (Intel Xeon), summing to 16 min.", "Our DFT code, r²SCAN+U+rVV10 single point, 14 runs (spin-polarised): from 11 s (18 atoms, 24 k-points, light settings) to 44 s (9 atoms, 128 k-points) on 16 vCPUs (Intel Xeon), summing to 6.0 min.", "Our DFT code, r²SCAN+U+rVV10 relaxation, 6 runs (spin-polarised): from 39 s (9 atoms, 128 k-points, 2 steps) to 81 s (9 atoms, 64 k-points, 7 steps) on 16 vCPUs (Intel Xeon), summing to 5.4 min.", "Our DFT code, r²SCAN+U+rVV10 single point with band energies, 3 runs (9 atoms, spin-polarised): from 16 s (45 k-points, bands at 16 k-points) to 79 s (160 k-points, bands at 151 k-points) on 16 vCPUs (Intel Xeon), summing to 2.1 min.", "Our DFT code, r²SCAN+U+rVV10+SOC single point with band energies, 2 runs (9 atoms, 45 k-points): 66 s (with a search for the band edges over many further k-points) and 69 s (bands at 16 k-points) on 16 vCPUs (Intel Xeon).", "Together these used 6.1 vCPU-hours."]}}